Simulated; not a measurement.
{"compound": "Co(C8H12)(C7H7O)", "formula": "C15H19CoO", "g_per_mol": 274.2, "ligands_with_charges_guessed_from_their_bond_lengths": {"C8H12": "CC1=C(C)C(C)=C1C, bound by 4 C", "C7H7O": "CC([O-])=C1C=CC=C1, bound by 5 C"}, "crystal": "The start is a measured structure (at 110 K, Mutseneck et al., 2004, doi:10.1021/om0495832; COD 4061164). As it's used here, it's in P-1 and is made of molecules, with 2 C15H19CoO in a primitive cell.", "method": "Plane-wave PAW DFT in VASP 6.6.1, at 520 eV, without spin–orbit coupling. rev-vdW-DF2 relaxed the crystal, with its cell and in its starting symmetry unless a mode at Γ proved clearly unstable, and the free molecule. r²SCAN-D4, r²SCAN+rVV10 and, in all but the dearest crystals, PBE0-D4 are single points on those structures. The compound is taken to stay this crystal and to evaporate whole: melting, other crystal forms, the loss of a ligand and decomposition weren't calculated, so a value doesn't show that it can be sublimed. Each molecule is in a cube that keeps it over 9 Å from its images, with a dipole correction. The crystal's k-mesh is 2×2×2 for its energies, in a primitive cell of 7.5×8.4×11.6 Å. PBE0's exact exchange is cut off at 7 Å in both phases. No larger or smaller molecule was tried in the vapour. Its vibrations weren't calculated, so it has no vapour pressure, and the crystal's stability is untested.", "known_errors": ["In a check against measurements, rev-vdW-DF2 met our marks for enthalpies and temperatures, but missed our mark for changes between like compounds. They're mostly halides, carbonyls, cyclopentadienyls and β-diketonates, with no amide or alkoxide. Some vibrations, single points and gases' shapes were redone after its first scores.", "On 69 measured crystals the enthalpy's mean error was 13% in rev-vdW-DF2, 13% in r²SCAN-D4, 19% in r²SCAN+rVV10 and 11% in PBE0-D4, with biases of +8%, +3%, +17% and +3%. Part of that is the measurements', as two of one compound differ by 13% on average, in the 39 that have several. In rev-vdW-DF2 the change between 92 like pairs was off by 14 kJ/mol (81% of its mean size), with the right sign in 40 of the 53 changes of 10 kJ/mol or more.", "On 29, the kelvins at which a measured pressure is reached were off by 8%, 12%, 8% and 12%, in that order of methods, and the pressures by a mean 1.0, 1.6, 1.0 and 1.7 powers of ten. For the 16 metal-organics, hypothetical packings included, log10 of the calculated pressure over the measured one averaged +1.2, +1.9, +0.1 and +2.4, and 9 M(acac)3's entropies of sublimation were 12 to 20% too high, which r²SCAN+rVV10's high enthalpies offset.", "Hypothetical packings were off by 24% in 25 enthalpies and 15% in 6 temperatures, in rev-vdW-DF2. The worst temperature, ZrBr4's, was off by -44%.", "A second DFT program, our DFT code, repeated 44 early crystals' static energies on the same structures. It differed by a mean 1.5% in r²SCAN+rVV10, but was always lower in rev-vdW-DF2: by 4 to 7% for compounds with carbon, and by up to 18% for halides.", "In small crystals, 680 eV (six tested) or finer grids (five) moved the static energies by 0.6% at most. Another 3 Å on the least vacuum and the mesh's least repeat (eleven) moved them by up to 0.3%, or 2% in SbI3. A larger cell for the vibrations moved six crystals' entropies by up to 1.6%, and their lowest optical modes by up to 7%, but in 39 whose first cell had forces of over 0.04 eV/Å it moved the entropy by up to 6%, and in 17 of those a low mode by 10 to 58%. ", "For a random 30 early molecules of over 35 atoms, a longer search of the gas's shapes, from another seed, gained at most 0.6 kJ/mol (0.3% of the static energy). "], "spin": {"net_unpaired_electrons": "0", "about": "No other spin of the crystal's own molecule was calculated."}, "sublimation": [{"change": "Co(C8H12)(C7H7O), crystal → Co(C8H12)(C7H7O), gas", "static_energy_kJ_per_mol": {"rev-vdW-DF2": 110.6, "r²SCAN-D4": 100.6, "r²SCAN+rVV10": 115.4, "PBE0-D4": 96.8, "range": "18.6 kJ/mol, 18% of their mean size"}, "enthalpy_at_298_K_kJ_per_mol_guessed_as_2RT_less": {"rev-vdW-DF2": 105.6, "r²SCAN-D4": 95.7, "r²SCAN+rVV10": 110.4, "PBE0-D4": 91.8, "range": "18.6 kJ/mol, 18% of their mean size"}}], "parts_of_the_first_static_energy_kJ_per_mol": {"parting_the_rigid_molecules_in_rev-vdW-DF2": 115.2, "their_relaxing_in_the_gas_in_rev-vdW-DF2": -4.6, "the_D4_term_of_r²SCAN-D4": 59.5, "the_D4_term_of_PBE0-D4": 96.3}, "in_rev-vdW-DF2": {"mean_bonds_Å": {"measured": {"Co–C": 2.025}, "relaxed_crystal": {"Co–C": 2.018}, "gas": {"Co–C": 2.016}}, "crystal": {"density_g_per_cm3": 1.405, "short_contacts_between_molecules_Å": {"C···H": 2.62, "O···H": 2.35, "H···H": 2.29}, "space_group": "P-1", "hall_symbol": "-P 1", "cell_Å_and_degrees": [7.488, 8.446, 11.61, 92.191, 103.593, 113.359], "fractional_sites": "Co 0.3185 0.6831 0.2808; O 0.9268 0.7410 0.0244; C 0.9952 0.7949 0.1339; C 0.0294 0.9759 0.1833; C 0.6070 0.0743 0.2989; C 0.4471 0.7504 0.0457; C 0.7059 0.7807 0.4907; C 0.5372 0.4564 0.2381; C 0.1378 0.5779 0.3939; C 0.0929 0.4501 0.2939; C 0.1074 0.7226 0.3485; C 0.0339 0.5138 0.1862; C 0.0402 0.6833 0.2188; C 0.5680 0.8870 0.2826; C 0.5030 0.7538 0.1775; C 0.6100 0.7669 0.3611; C 0.5446 0.6342 0.2565; H 0.9107 0.9649 0.2279; H 0.0228 0.0554 0.1109; H 0.1759 0.0409 0.2515; H 0.7609 0.1597 0.2943; H 0.5923 0.1144 0.3865; H 0.5004 0.1012 0.2281; H 0.5840 0.8061 0.0133; H 0.3569 0.8260 0.0189; H 0.3577 0.6153 0.9999; H 0.8728 0.8330 0.5106; H 0.6531 0.6520 0.5209; H 0.6697 0.8676 0.5452; H 0.6790 0.4607 0.2228; H 0.4113 0.3754 0.1602; H 0.5155 0.3918 0.3177; H 0.1885 0.5675 0.4881; H 0.1089 0.3277 0.2985; H 0.1268 0.8399 0.4021; H 0.9981 0.4486 0.0957"}, "gas": {"Co(C8H12)(C7H7O)": {"search": "The learned potential OrbMol-v2 relaxed 24 shaken starts, with any groups turned, and no other isomer tried. DFT relaxed the shape that it has in the crystal's start, and the potential's lowest. They ended within 0.3 kJ/mol. One ring was then turned halfway to its next atom and it was relaxed again, which gained under 0.3 kJ/mol, if anything.", "ligand_atoms_at_bonding_distance": "Co has 9 C", "dipole_D": 4.16, "structure_Å": "Co -0.051 -0.465 0.140; O 2.351 2.366 -0.199; C 2.038 1.473 -0.997; C 1.932 1.756 -2.483; C -1.812 1.352 -1.697; C -0.750 2.173 1.593; C -2.716 -1.908 -0.603; C -1.708 -1.072 2.704; C 1.062 -2.111 -0.446; C 1.439 -1.703 0.875; C 1.263 -1.008 -1.328; C 1.870 -0.347 0.823; C 1.777 0.099 -0.548; C -1.618 0.577 -0.443; C -1.202 0.925 0.924; C -1.999 -0.761 0.012; C -1.588 -0.413 1.376; H 2.756 1.250 -3.015; H 2.005 2.837 -2.655; H 0.991 1.370 -2.903; H -2.820 1.804 -1.729; H -1.709 0.711 -2.587; H -1.082 2.172 -1.775; H -1.604 2.842 1.804; H -0.029 2.726 0.971; H -0.257 1.947 2.551; H -3.811 -1.782 -0.523; H -2.454 -2.856 -0.107; H -2.471 -2.005 -1.672; H -2.689 -0.857 3.165; H -0.930 -0.715 3.397; H -1.613 -2.165 2.618; H 0.670 -3.087 -0.724; H 1.377 -2.319 1.770; H 1.069 -1.006 -2.399; H 2.210 0.271 1.650"}}}, "run_times": ["r²SCAN single point on a molecule, to choose its spin, in VASP (36 atoms): 73 s on 16 vCPUs (AMD EPYC).", "rev-vdW-DF2 relaxation of a crystal and its cell in VASP (72 atoms): 874 s on 16 vCPUs (AMD EPYC).", "single points on a crystal, up to r²SCAN+rVV10, in VASP (72 atoms): 274 s on 16 vCPUs (Intel Xeon).", "single points on a crystal, up to PBE0, in VASP (72 atoms): 2,384 s on 16 vCPUs (AMD EPYC).", "rev-vdW-DF2 single point on a molecule in its crystal's shape, in VASP (36 atoms): 158 s on 16 vCPUs (Intel Xeon).", "a search of a molecule's shapes, with the learned potential OrbMol-v2 (36 atoms): 138 s on 8 vCPUs (AMD EPYC).", "rev-vdW-DF2 relaxation of a molecule in VASP, 3 runs (36 atoms): 735 to 1,092 s each on 16 vCPUs (AMD EPYC).", "single points on a molecule, up to r²SCAN+rVV10, in VASP (36 atoms): 408 s on 16 vCPUs (AMD EPYC).", "single points on a molecule, up to PBE0, in VASP (36 atoms): 337 s on 16 vCPUs (AMD EPYC)."]}